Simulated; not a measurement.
{"formula": "Y3NiAl3Sn2", "space_group": "P-62m", "property": "optical response and colour of a metal", "method": {"name": "r²SCAN", "program": "dft", "known_error": "In our tests on 21 metals, its reflectance near 633 nm missed the measured one by 4 percentage points in the median, but by 19 to 28 in copper, TiN and AuAl₂, and in an earlier test by 38 in VN."}, "notes": ["The spectrum is that of independent particles, without local fields or spin–orbit coupling. The free electrons' damping isn't calculated, but taken as 0.1 eV. The transitions between bands are smeared by 0.1 eV, and their lifetimes, which would smooth peaks and dips, are left out.", "A reflectance is a flat surface's at normal incidence, and the colour is that of its mirror reflection in daylight. They and ε are means over polarisations. The film is free-standing and has that mean ε, and the sunlight is AM1.5G. The sphere is far smaller than the wavelength, and a value for a range is a mean over photon energy. The dip is the lowest clear local minimum from 390 to 750 nm, and its place is only rough.", "The lowest plasmon is taken as the first energy at which ε₁ rises through zero with an ε₂ under 2, or under 5 if that zero is sharp. The strongest peak of energy loss can lie far higher. Over 8 eV ε₁ often grazes zero, so the plasmon can be many eV wide, and another zero could have counted. Its energy hasn't been tested against measurement."], "structure": {"cell": {"a": 7.235, "c": 4.267}, "sites": [["Y", "3f", 0.385, 0, 0], ["Ni", "1a", 0, 0, 0], ["Al", "3g", 0.7831, 0, 0.5], ["Sn", "2d", "1/3", "2/3", 0.5]], "relaxed_in": "r²SCAN", "starting_structure": "a calculated one from the Alexandria database"}, "values": {"unscreened_plasma_energy_of_free_electrons_eV": 3.37, "least_unscreened_plasma_energy_over_polarisations_eV": 2.9, "polarisation_of_plasmon_and_onset": "across c", "lowest_plasmon_eV": 14.32, "interband_onset_eV": null, "reflectance_percent": {"450 nm": 50, "550 nm": 48, "633 nm": 50, "650 nm": 50}, "permittivity_at_633_nm": {"ε1": 5.0, "ε2": 20}, "dip_in_reflectance": {"wavelength_nm": 490, "reflectance_percent": 47}, "interband_ε2": {"0.5 eV": 19, "0.75 eV": 13, "1 eV": 17, "1.25 eV": 20, "1.5 eV": 27, "2 eV": 19, "3 eV": 17, "5 eV": 8.4}, "colour_CIELAB": {"L*": 75, "a*": 1, "b*": -1, "C*": 2}, "sunlight_absorbed_by_an_opaque_piece_percent": 49, "daylight_through_a_10_nm_film_percent": 24, "width_of_hyperbolic_range_eV": 0.0, "absorption_of_a_small_sphere_in_water_um2_per_um3": {"400 to 700 nm": 12, "700 to 1350 nm": 4.7}, "mean_interband_ε2_from_800_to_2500_nm": 18}, "ground_state": {"method": "r²SCAN", "program": "dft", "energy_above_hull_meV_per_atom": 52, "magnetic_order": "none"}, "notes_on_the_results": {"notes": ["The free electrons' plasma energy is 3.37 eV (3.6 across c and 2.9 along c). The plasmon is given for light polarised across c, where the crystal conducts best. That polarisation's ε₁ first rises through zero at 0.84 eV, but with an ε₂ of 17 that is too damped to count as a plasmon. The lowest zero that is sharp, or has little loss, is the plasmon at 14.32 eV.", "Up to 8 eV, the mean ε₂ of the transitions between bands has a local peak of 27 at 1.5 eV. For light polarised across c, the ε₂ of the transitions between bands is already over 1 at 0.3 eV, the lowest energy that is looked at, so no onset is given. A clear window, in which it stays under 1 just above the plasmon, is looked for only where the plasmon lies under 5 eV.", "At 633 nm, depending on the polarisation, it reflects 52% across c and 44% along c, a contrast of 8 points.", "The absorption of a small sphere of it in water has no strong, clear peak between 0.5 and 5 eV, but rises to 61 μm² per μm³ by 5 eV. The sphere's plasmon needs ε₁ near −3.5 and a small ε₂.", "From 3.28 eV to 3.74 eV, ε₁ is negative for one polarisation and positive for another, and that is the widest of several such stretches. But to count as hyperbolic it has to be larger in size than ε₂ in both, and no such range is 0.05 eV wide. Within that stretch it comes nearest at 3.56 eV, where ε is −4.7 + 16i across c and 5.5 + 19i along c."]}, "run_times": {"this_property": ["r²SCAN single point with independent-particle optics (9 atoms, 360 k-points, 122 bands, k·p interpolation between the k-points): 77 s on 4 vCPUs (AMD EPYC)."]}}